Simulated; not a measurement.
{"formula": "LiAlSi4O10", "space_group": "P2/c", "property": "refractive index and optical absorption", "method": {"name": "r²SCAN by independent particles, moved to HSE06's gap, without excitons, local fields, phonons or spin–orbit coupling", "program": "dft", "known_error": "In our tests on 54 crystals with direct gaps over 1.2 eV, it missed the refractive index measured below the gap by 3% on average, while Abbe numbers were about a quarter too high, and absorption near the edge was often only half the measured."}, "notes": ["The onsets share the error of HSE06's gap. In our tests on 19 crystals other than halides to which it gave over 6 eV, HSE06 missed the measured gap, mostly an edge of absorption, by 0.65 eV on average, and was usually too narrow.", "The remaining notes are on the crystal's structure and ground state.", "The gap in r²SCAN is typically 20 to 30% too narrow, by our tests."], "structure": {"cell": {"a": 7.656, "b": 5.138, "c": 11.794, "beta": 113.05}, "sites": [["Li", "2e", 0, 0.2558, 0.25], ["Al", "2e", 0, 0.7561, 0.25], ["Si", "4g", 0.2891, 0.4836, 0.4981], ["Si", "4g", 0.2891, 0.0135, 0.1477], ["O", "2b", 0.5, 0.5, 0], ["O", "2f", 0.5, 0.9669, 0.25], ["O", "4g", 0.1333, 0.4657, 0.8616], ["O", "4g", 0.1348, 0.0219, 0.7075], ["O", "4g", 0.2522, 0.1927, 0.5368], ["O", "4g", 0.2688, 0.3077, 0.095]], "relaxed_in": "r²SCAN", "starting_structure": "a measured one from the Crystallography Open Database"}, "values": {"refractive_index_at_long_wavelengths": 1.49, "electronic_permittivity": 2.21, "refractive_index_at_589_nm": 1.49, "birefringence_at_long_wavelengths": 0.008, "birefringence_at_589_nm": 0.008, "abbe_number": 87, "onset_of_direct_absorption_at_1_per_μm_eV": 8.71, "onset_above_band_gap_eV": 1.46, "onset_of_direct_absorption_at_10_per_μm_eV": 9.15, "direct_absorption_at_589_nm_per_μm": 0, "efficiency_of_an_ideal_solar_cell_0.5_μm_thick_by_direct_absorption_percent": 0.0}, "measured": ["Measured: refractive index 1.51 (petalite, at 589 nm, birefringent).", "Measured on LiAlSi4O10 (petalite): size of the birefringence 0.014 (at 589 nm).", "Measured on LiAlSi4O10 (petalite): size of the birefringence 0.012 (at 589 nm)."], "ground_state": {"method": "r²SCAN", "program": "dft", "energy_above_hull_meV_per_atom": 4, "magnetic_order": "none"}, "notes_on_the_results": {"notes": ["Every transition is moved up by 1.19 eV, which makes the least direct gap 7.33 eV, as in HSE06. The band gap in HSE06 is 7.25 eV, and without phonons nothing is absorbed between the two.", "The transition across r²SCAN's least direct gap, at Γ, is forbidden or nearly so: its Kane energy 2|p|²/m is under 0.01 eV. The first transition at that point whose mean Kane energy is 1 eV or more lies 1.41 eV higher.", "Direct absorption that is under 1 per μm, but can still matter in a thick piece, begins at the least direct gap of 7.33 eV.", "The polarisations' onsets lie close together: their spread, from where one reaches 1 per μm to where all do, is 0.05 eV.", "Up to 14 eV, the mean ε₂, smoothed, has a peak of 2.6 at 12.1 eV."]}, "run_times": {"this_property": ["HSE06 single point with band energies (32 atoms, 12 k-points, bands at 7 k-points): 32 s on 16 vCPUs (AMD EPYC).", "r²SCAN single point with independent-particle optics (32 atoms, 36 k-points, 99 empty bands): 8.1 min on 4 vCPUs (AMD EPYC).", "r²SCAN single point with independent-particle optics (32 atoms, 36 k-points, 1 k-point for the optics, 65 empty bands): 10 s on 16 vCPUs (AMD EPYC).", "Together these used 44 vCPU-minutes."]}}